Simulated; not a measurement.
{"formula": "BaSrMnSe3", "space_group": "Pnma", "property": "electric field gradients and quadrupole couplings", "method": {"name": "r²SCAN+rVV10", "program": "dft", "known_error": "In our tests on 74 crystals, none a known magnet or with a U, 83 quadrupole couplings lay typically 10% from the measured ones, but small ones can be far off, and in four salts with nearly degenerate d orbitals Fe's Mössbauer splittings were mostly 1.6 to 3 times too large."}, "notes": ["The gradients are for atoms at rest. Vzz is the tensor's principal value of largest size. A coupling is the size of eQVzz/h, for the isotope's tabulated quadrupole moment Q (Stone, IAEA, INDC(NDS)-0833, 2021). A site's number counts its element's sites in the structure's order.", "The gradients are those of the magnetic state, whose order, uneven filling of the orbitals or slight distortion can give a site a gradient or an asymmetry that the structure's symmetry forbids. Where it makes a site's atoms differ, the largest is given. An NQR line leaves out the hyperfine field of that order, which would split it.", "The remaining notes are on the crystal's structure and ground state.", "Without a U, the gap in r²SCAN+rVV10 of a compound with moments on an open d shell can be several times too narrow.", "r²SCAN+rVV10 can choose the wrong magnetic order, or give one to a crystal that really has none."], "caution": "Some of these results are doubtful; see the notes after them.", "values": {"sites": {"Ba": {"Vzz_1e21_V_per_m2": -5.85, "asymmetry": 0.85, "isotope": "137Ba", "quadrupole_coupling_size_MHz": 33.4, "highest_NQR_line_MHz": 18.6}, "Sr": {"Vzz_1e21_V_per_m2": -2.0, "asymmetry": 0.39, "isotope": "87Sr", "quadrupole_coupling_size_MHz": 14.7, "highest_NQR_line_MHz": 2.43}, "Mn": {"Vzz_1e21_V_per_m2": -0.81, "asymmetry": 0.12, "Vzz_axis": "at 36° to its shortest bond (to Se)", "isotope": "55Mn", "quadrupole_coupling_size_MHz": 6.5, "highest_NQR_line_MHz": 1.94}, "Se1": {"Vzz_1e21_V_per_m2": 7.22, "asymmetry": 0.71}, "Se2": {"Vzz_1e21_V_per_m2": 4.32, "asymmetry": 0.48}, "Se3": {"Vzz_1e21_V_per_m2": 4.41, "asymmetry": 0.12}}}, "structure": {"cell": {"a": 8.972, "b": 4.302, "c": 17.705}, "sites": [["Ba", "4c", 0.2396, 0.25, 0.0408], ["Sr", "4c", 0.0774, 0.25, 0.7821], ["Mn", "4c", 0.1286, 0.25, 0.3639], ["Se", "4c", 0.0048, 0.25, 0.6016], ["Se", "4c", 0.1854, 0.25, 0.226], ["Se", "4c", 0.3823, 0.25, 0.4206]], "relaxed_in": "r²SCAN+rVV10", "starting_structure": "a calculated one from the Open Quantum Materials Database"}, "ground_state": {"method": "r²SCAN+rVV10", "program": "dft", "energy_above_hull_meV_per_atom": 12, "magnetic_order": "antiferromagnetic"}, "notes_on_the_results": {"notes": ["Among the atoms of Mn, Vzz lies along 2 different directions.", "By Löwdin's projections, Mn's d orbitals hold 5.40 electrons, and dxy + dx²−y² − (dxz + dyz)/2 − dz² is −0.02, with z along the axis of Vzz. These counts move charge from anions to cations, so they compare only between sites with like neighbours, and to about 0.03 electron. A positive imbalance makes Vzz more positive, but uneven p orbitals, which aren't counted, often outweigh it.", "Where the asymmetry is near 1, Vzz's sign and axis say little."]}, "run_times": {"this_property": ["r²SCAN+rVV10 single point with electric field gradients (48 atoms, 36 k-points, spin-polarised): 3.0 min on 16 vCPUs (AMD EPYC).", "r²SCAN+rVV10 single point (48 atoms, 36 k-points, spin-polarised): 4.1 min on 16 vCPUs (AMD EPYC).", "Together these used 1.9 vCPU-hours."]}}